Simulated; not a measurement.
{"formula": "CeY2NpO8", "space_group": "Pmmm", "property": "effective masses", "method": {"name": "r²SCAN without spin–orbit coupling or phonons, as the bare bands' conductivity masses, averaged over each edge's carriers at 300 K", "program": "The DFT code and BoltzTraP2 26.3.1"}, "notes": ["A carrier's mass is the harmonic mean over directions.", "The distance to the next band is the least at one k-point, among the states within 0.1 eV of the edge.", "A density-of-states mass is that of one band with both spins which would hold as many carriers.", "The moments are held in their order, which a real crystal may have lost at 300 K. Another order, even of nearly the same energy, can halve or double a heavy mass.", "Values are capped at 50 mₑ. A heavier mass is only rough, and the interpolation's noise can make it far too light.", "In reality an actinide's 5f bands are much changed by spin–orbit coupling and by correlation, which are left out, so the figures for any edge that is made of them are only a rough guide.", "Coordinates of k are in the reciprocal axes of the conventional cell.", "The remaining notes are on the crystal's structure and ground state.", "A partly filled 5f shell has several states in r²SCAN, and a calculation can end in one that is up to 0.1 eV per atom above the lowest, with another gap and another ranking of the magnetic orders.", "The ground state's moments on neptunium are the spins alone, without the orbital moments that spin–orbit coupling brings. The real moments on neptunium, and their order, may be quite different, or they may vanish.", "r²SCAN puts the filled 5f levels of neptunium too high and the empty ones too low, so the real gap may be much wider than r²SCAN's, as it was by 1.5 to 2 eV in our tests of three dioxides.", "With spin–orbit coupling a gap in r²SCAN is usually too narrow, so it needn't be nearer the real one than the gap without.", "r²SCAN can choose the wrong magnetic order, or give one to a crystal that really has none."], "caution": "Some of these results are doubtful; see the notes after them.", "structure": {"cell": {"a": 3.812, "b": 5.334, "c": 7.482}, "sites": [["Ce", "1a", 0, 0, 0], ["Y", "2t", 0.5, 0.5, 0.2525], ["Np", "1c", 0, 0, 0.5], ["O", "2o", 0.5, 0.2482, 0], ["O", "2p", 0.5, 0.2302, 0.5], ["O", "4u", 0, 0.2401, 0.2703]], "relaxed_in": "r²SCAN", "starting_structure": "a calculated one from the Alexandria database"}, "values": {"electron_mass_mₑ": 4.8, "electron_masses_by_direction_mₑ": {"along a": 3.2, "along b": 4.1, "along c": 13}, "electron_density_of_states_mass_mₑ": 4.3, "effective_density_of_conduction_states_at_300_K_per_cm3": 2.2e+20, "conduction_bottom_at": "near k = (0.33, 0, 0)", "distance_to_the_next_conduction_band_of_its_spin_eV": 0.04, "distance_to_the_conduction_bottom_of_the_other_spin_eV": 0.51, "hole_mass_mₑ": 9.6, "hole_masses_by_direction_mₑ": {"along a": 4.0, "along b": 17, "along c": "over 50"}, "hole_density_of_states_mass_mₑ": 6.5, "effective_density_of_valence_states_at_300_K_per_cm3": 4.2e+20, "valence_top_at": "Γ", "distance_to_the_next_valence_band_of_its_spin_eV": 0.9, "distance_to_the_valence_top_of_the_other_spin_eV": 0.68}, "ground_state": {"method": "r²SCAN", "program": "dft", "energy_above_hull_meV_per_atom": 10, "magnetic_order": "ferromagnetic", "kind_of_order_is_decided_in_this_method": false}, "notes_on_the_results": {"notes": ["Holes, whose edge lies at Γ: 4.00 mₑ along a, 17.4 along b and 210 along c, with a harmonic mean of 9.61. Their density-of-states mass, that of one band with both spins which would hold as many carriers as all their valleys do, is 6.53 mₑ. At the edge's own wavevector, the next band of its spin lies 0.96 eV lower. Among the states within 0.1 eV of the edge, that vertical distance falls to about 0.90 eV. The other spin's edge lies about 0.68 eV lower.", "HSE06 puts the conduction bottom at zone-boundary point k = (0.5, 0, 0), so the electrons' masses may differ from these.", "HSE06 puts the valence top at zone-boundary point k = (0.5, 0, 0), so the holes' masses may differ from these.", "The gap of these bands, 0.57 eV, is well under HSE06's, 2.20, so their edges may be other states than the real ones, or have other shapes.", "The conduction band may be cerium's 4f, which r²SCAN misplaces.", "The remaining notes are on the crystal's structure and ground state.", "The magnetic order is undecided, since the lowest states are too close to rank with confidence.", "The gap depends on the order: in r²SCAN and on the same k-points, another state, with opposed spins and no net moment, has a gap that is 0.09 eV wider."], "on_the_method": {"known_error": "We have no test on magnets or on bands as narrow as its electrons' and holes', whose masses depend strongly on the functional, and whose real carriers often hop as small polarons."}}, "run_times": {"this_property": ["r²SCAN single point with band energies, 5 runs (12 atoms, 240 k-points, spin-polarised): from 45 s (bands at 69 k-points) to 66 s (bands at 320 k-points) on 16 vCPUs (Intel Xeon), summing to 4.8 min.", "BoltzTraP2, band interpolation and Boltzmann transport (12 atoms, 5 bands, 553 irreducible k-points): 5 s on 4 vCPUs (AMD EPYC).", "Together these used 78 vCPU-minutes."]}}